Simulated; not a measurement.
{"formula": "CaLu2O4", "space_group": "Pnma", "property": "point defect", "of": {"defect": "O vacancy", "site": ["O", "4c", 0.491, 0.25, 0.2858]}, "method": {"name": "DD-RSH-CAM supercell at one k-point, with the atoms held where r²SCAN left them after a search in PBEsol, and corrected for its size", "program": "VASP 6.6.1, with our DFT code for the band gap and the permittivities, and pydefect 0.10.1 for the correction", "known_error": "Seven anion vacancies' levels were 0.2 eV from measured ones on average."}, "notes": ["In our tests on nine oxides of Zn, Cd or main-group metals, DD-RSH-CAM's gap was always wider than the measured one, by 0.7 eV on average. So this gap may be too wide, and levels may lie nearer one edge or both than is given.", "The remaining notes are on the crystal's structure and ground state.", "The gap in r²SCAN is typically 20 to 30% too narrow, by our tests."], "caution": "Some of these results are doubtful; see the notes after them.", "structure": {"cell": {"a": 9.692, "b": 3.285, "c": 11.549}, "sites": [["Ca", "4c", 0.2454, 0.25, 0.1489], ["Lu", "4c", 0.0769, 0.25, 0.8895], ["Lu", "4c", 0.0786, 0.25, 0.3876], ["O", "4c", 0.0781, 0.25, 0.5801], ["O", "4c", 0.2866, 0.25, 0.8185], ["O", "4c", 0.3685, 0.25, 0.5214], ["O", "4c", 0.491, 0.25, 0.2858]], "relaxed_in": "r²SCAN", "starting_structure": "a measured one from the Crystallography Open Database"}, "values": {"host_band_gap_eV": 6.85, "stable_charges": [2, 1, 0], "further_charges_may_be_stable": true, "transition_levels": [{"charges": "+2/+1", "above_valence_band_eV": 3.92, "below_conduction_band_eV": 2.93}, {"charges": "+1/0", "above_valence_band_eV": 4.97, "below_conduction_band_eV": 1.88}]}, "ground_state": {"method": "r²SCAN", "program": "our DFT code", "energy_above_hull_meV_per_atom": 32, "magnetic_order": "none"}, "notes_on_the_results": {"notes": ["Charges from +2 to 0 were calculated, in a supercell of 84 atoms whose images lie 9.7 Å apart. There, at one mean-value k-point, away from Γ, VASP relaxed eight defect structures with PBEsol, and then, with r²SCAN, the best at each charge that the defect held. A relaxation stops, often at its first step in the second functional, once it is predicted to gain under 4 meV more in the first or 8 meV in the second, and that gain is counted. One that runs out of steps may have up to 50 meV left. The size correction (after Kumagai and Oba) uses a static permittivity of 18 to 48 by axis. Of three sites it is on the one that is lowest at a charge of +2, by 0.04 and 0.91 eV in PBEsol. Its other charges were started only there, and on another site its levels may differ. Of the four sites that O has, only three were calculated.", "VASP then ran DD-RSH-CAM on three of the defect's structures and on the perfect cell, with the atoms held. Those are the states that were stable in r²SCAN or might become so, and the hybrid hasn't tested any other charge. The valence-band top is the perfect cell's highest level, moved by r²SCAN's step from its k-point to the true top, and the gap of 6.9 eV is DD-RSH-CAM's by our DFT code. DD-RSH-CAM's share of exact exchange falls from 100% at short range to 25% at long range, which is the inverse of the crystal's electronic permittivity, and is half way between at 0.3 Å.", "As the Fermi level rises through the gap, the defect's charge goes from +2 to +1, then 0. (+2/+1) lies 3.92 eV above the valence-band top and 2.93 eV below the conduction-band bottom. (+1/0) lies 4.97 eV above the valence-band top and 1.88 eV below the conduction-band bottom. No negative state was found to be stable in the gap.", "Counting from the valence-band top, the study from r²SCAN's energies, in HSE06's gap of 5.3 eV, has (+2/+1) at 3.03 eV; (+1/0) at 4.00 eV. That puts (+2/+1) 2.32 eV and (+1/0) 1.34 eV below HSE06's conduction-band bottom.", "At a charge of +2, its 3 nearest Lu (at first 2.14 to 2.17 Å away) move by 0.1 to 0.4 Å outwards, and its nearest Ca (at first 2.58 Å away) moves about 0.25 Å outwards. At a charge of +1, with one unpaired electron and 58% of the atoms' spin on three Lu, its 3 nearest Lu (at first 2.14 to 2.17 Å away) move about 0.05 Å outwards, and its nearest Ca (at first 2.58 Å away) moves about 0.15 Å outwards. At a charge of 0, its 3 nearest Lu (at first 2.14 to 2.17 Å away) move about 0.05 Å inwards, and its nearest Ca (at first 2.58 Å away) moves about 0.1 Å outwards.", "No run was made at a negative charge, since the search stops where PBEsol shows no level of the defect's own for more electrons, so such a state isn't ruled out."]}, "run_times": {"this_property": ["Our DFT code, r²SCAN DFPT permittivity and Born charges with their ground state (28 atoms, 24 k-points, further k-points of its own for the field's response): 27 s on 16 vCPUs (AMD EPYC).", "Our DFT code, RPA@r²SCAN dielectric matrix at one q-point with its ground state (28 atoms, 3 k-points, 1,534 empty bands, 150 eV screening cutoff): 67 s on 16 vCPUs (Intel Xeon).", "Our DFT code, DD-RSH-CAM single point (28 atoms, 12 k-points): 2.0 min on 16 vCPUs (AMD EPYC).", "Our DFT code, r²SCAN single point (28 atoms, 24 k-points): 21 s on 4 vCPUs (Intel Xeon 6975P-C).", "Our DFT code, HSE06 single point (28 atoms, 12 k-points): 70 s on 16 vCPUs (Intel Xeon).", "Our DFT code, r²SCAN single point with band energies (28 atoms, 81 k-points, bands at 4 k-points): 30 s on 4 vCPUs (Intel Xeon 6975P-C).", "Our DFT code, r²SCAN DFPT Γ-point phonons, permittivity and Born charges with their ground state (28 atoms, 24 k-points, further k-points of its own for the field's response): 1.8 min on 16 vCPUs (AMD EPYC).", "pydefect, finite-size charge corrections, 10 runs: 2 to 4 s each on 4 vCPUs, summing to 24 s.", "Its runs, timed or not, include those on the perfect crystal, and the semilocal search for the defect's structures."]}}